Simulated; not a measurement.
{"formula": "AuPO4", "space_group": "C2/c", "property": "lattice thermal conductivity", "of": {"temperature_K": 600}, "method": {"name": "the phonons' Boltzmann equation with three-phonon, four-phonon and isotope scattering, and wave-like tunnelling between branches, on forces from r²SCAN", "program": "The DFT code, phono3py 4.13 and FourPhonon 1.3, with our own scripts for the force constants", "known_error": "In our test of r²SCAN near 300 K on 44 crystals that are bonded in three dimensions, it lay typically 13% above single crystals' measured values and 50% above polycrystals', and one in ten was off by a factor of 2."}, "notes": ["The crystal is taken as perfectly ordered, and any mixing of its elements on one kind of site, as in a solid solution, would usually lower the conductivity, and greatly if their masses differ widely.", "The conductivity is a mean over directions, for the perfect lattice as it is at 0 K, whether or not that survives to this temperature.", "The force constants were fitted to the forces in 118 randomly displaced supercells, with Born charges found by perturbation theory with r²SCAN.", "The strongest bonds set the cubic forces' share, which says little of a loosely held atom.", "The carriers' medians are weighted by the heat that each mode carries, and that of the free path needn't be the product of the other two. These medians follow whichever modes still carry the heat, so more scattering can raise them.", "The carriers' speed along a direction is only its part that way, and the figures that name no direction are of the mean.", "Branches are counted from the lowest at each wavevector.", "The phonons' mesh has 882 wavevectors, and a listed mode's share of the heat is that of all its equivalent wavevectors together. The modes nearest Γ also stand for the longer waves that the mesh misses, so their shares, and those of the lowest frequencies, depend on the mesh. The four-phonon rates are sampled at random, so the lifetime and share of a mode that is scattered mostly that way can be far off.", "Tunnelling between branches is in the conductivity, and is left out of the shares of the heat and of the medians.", "The grains' walls are taken to scatter every phonon. The values by axis within one grain have the bulk crystal's tunnelling.", "An element's sites are numbered in the order in which the structure lists them.", "Wavevectors q are in the reciprocal axes of the conventional cell.", "The values leave out spin–orbit coupling.", "The remaining notes are on the crystal's structure and ground state.", "In our tests on compounds of Rh, Ir, Pd, Pt or Au with oxygen or a halogen, the gap in r²SCAN was typically 30 to 50% narrower than HSE06's, which may itself be too wide."], "values": {"conductivity_W_per_m_K": 5.0, "conductivity_by_axis_W_per_m_K": {"a": 6.9, "b": 2.4, "c": 5.8}, "principal_conductivities_W_per_m_K": [2.4, 5.3, 7.3], "isotopically_pure_conductivity_W_per_m_K": 5.0, "conductivity_in_100_nm_grains_W_per_m_K": 3.6, "conductivity_by_axis_within_one_100_nm_grain_W_per_m_K": {"a": 4.9, "b": 1.8, "c": 4.2}, "frequency_below_which_heat_is_carried_in_100_nm_grains_cm-1": {"50%": 62, "90%": 186}, "percent_of_heat_by_the_lowest_three_branches_in_100_nm_grains": 63, "lattice_thermal_diffusivity_mm2_per_s": 2.0, "isochoric_heat_capacity_MJ_per_m3_K": 2.53, "heat_carriers": {"median_free_path_nm": 28, "median_speed_km_per_s": 2.6, "median_lifetime_ps": 9.8, "percent_of_heat_capacity_that_carries_half_the_heat": 1.2}, "heat_carriers_along_the_best_direction": {"median_speed_km_per_s": 2.3, "median_lifetime_ps": 13, "percent_of_heat_capacity_that_carries_half_the_heat": 0.52}, "heat_carriers_along_the_worst_direction": {"median_speed_km_per_s": 1.5, "median_lifetime_ps": 11, "percent_of_heat_capacity_that_carries_half_the_heat": 0.55}, "frequency_below_which_heat_is_carried_cm-1": {"50%": 47, "90%": 147}, "percent_of_heat_by_frequency_cm-1": {"0 to 25": 19, "25 to 50": 34, "50 to 75": 17, "75 to 100": 10, "100 to 125": 7, "125 to 150": 4, "150 to 175": 2, "175 to 200": 1, "200 to 225": 1, "225 to 250": 1, "over 250": 4}, "percent_of_heat_by_branch": {"1": 21, "2": 25, "3": 27, "4": 5, "5": 6, "6": 5, "7 to 36": 11}, "modes_that_carry_the_most_heat": [{"branch": 3, "at": "q = (0, 0, 1/7)", "equivalent_wavevectors": 2, "frequency_cm-1": 26, "speed_km_per_s": 5.1, "lifetime_ps": 56, "percent_of_heat": 3.1}, {"branch": 3, "at": "q = (1/7, 0, 0)", "equivalent_wavevectors": 2, "frequency_cm-1": 26, "speed_km_per_s": 5.1, "lifetime_ps": 48, "percent_of_heat": 2.7}, {"branch": 3, "at": "q = (0, 1/9, 1/7)", "equivalent_wavevectors": 4, "frequency_cm-1": 30, "speed_km_per_s": 4.3, "lifetime_ps": 29, "percent_of_heat": 2.1}, {"branch": 3, "at": "q = (1/7, 1/9, 0)", "equivalent_wavevectors": 4, "frequency_cm-1": 32, "speed_km_per_s": 3.8, "lifetime_ps": 34, "percent_of_heat": 1.9}, {"branch": 3, "at": "q = (1/7, 1/9, −1/7)", "equivalent_wavevectors": 4, "frequency_cm-1": 48, "speed_km_per_s": 5.1, "lifetime_ps": 16, "percent_of_heat": 1.4}, {"branch": 2, "at": "q = (1/7, 0, 0)", "equivalent_wavevectors": 2, "frequency_cm-1": 16, "speed_km_per_s": 2.8, "lifetime_ps": 76, "percent_of_heat": 1.3}, {"branch": 2, "at": "q = (0, 1/9, 0)", "equivalent_wavevectors": 2, "frequency_cm-1": 14, "speed_km_per_s": 2.2, "lifetime_ps": 100, "percent_of_heat": 1.2}, {"branch": 1, "at": "q = (0, 1/9, 1/7)", "equivalent_wavevectors": 4, "frequency_cm-1": 10, "speed_km_per_s": 2.1, "lifetime_ps": 67, "percent_of_heat": 1.2}], "heat_capacity_weighted_anharmonic_linewidth_percent_of_frequency": 3.4, "that_linewidth_without_four_phonon_scattering_percent": 2.2, "cubic_forces_at_classical_thermal_displacements_percent_of_harmonic": 19, "four_phonon_percent_of_heat_carrying_phonons_scattering": 33, "tunnelling_percent_of_conductivity": 8}, "structure": {"cell": {"a": 7.73, "b": 5.743, "c": 7.73, "beta": 97.72}, "sites": [["Au", "4c", 0.25, 0.25, 0], ["P", "4e", 0, 0.0757, 0.25], ["O", "8f", 0.0205, 0.2267, 0.0882], ["O", "8f", 0.1693, 0.069, 0.7858]], "relaxed_in": "r²SCAN", "starting_structure": "a calculated one from the Materials Project"}, "ground_state": {"method": "r²SCAN", "program": "dft", "energy_above_hull_meV_per_atom": 0, "magnetic_order": "none"}, "notes_on_the_results": {"notes": ["The direction of the lowest principal value lies along b.", "The conductivity would be 61% higher without four-phonon scattering, and 1% lower in the relaxation-time approximation.", "Our own correction for the longest sound waves, which phono3py's mesh samples poorly, gives 10% of the conductivity.", "Tunnelling isn't calculated again for the mean values without four-phonon scattering, with one isotope of each element and in grains, but is held at 0.37 W/(m K).", "By the fitted force constants, the lowest optical mode at Γ is 98 cm⁻¹, moving the atoms mostly along b, with 86% of its kinetic energy on Au and 12% on O; and the lowest mode of the waves that double the cell, at q = (1/2, 1/2, 0), is 29 cm⁻¹, with 48% of its kinetic energy on Au, 36% on O (21% on O2 and 15% on O1) and 16% on P. Under 40 cm⁻¹ the fit can be off by tens of cm⁻¹, and can hide a weak instability.", "A separate calculation of its harmonic spectrum, by frozen waves, found no imaginary mode at its own wavevectors."]}, "run_times": {"this_property": ["Drawing of randomly displaced supercells: 2 s on 4 vCPUs (Intel Xeon).", "r²SCAN single point, 48 runs: from 7 s (60 atoms, 6 k-points) to 14 s (60 atoms, 2×2×2 k-mesh) on 16 vCPUs (AMD EPYC), summing to 8.4 min.", "r²SCAN single point, 74 runs: from 10 s (36 atoms, 6 k-points) to 37 s (48 atoms, 2×2×2 k-mesh) on 4 vCPUs (AMD EPYC), summing to 25 min.", "r²SCAN DFPT permittivity and Born charges with their ground state (12 atoms, 96 k-points, further k-points of its own for the field's response): 9 s on 16 vCPUs (AMD EPYC).", "phono3py and FourPhonon, phonon Boltzmann transport with three-phonon scattering and randomly sampled four-phonon processes, after a fit of force constants to given forces (12 atoms, 882 three-phonon q-points): 11 min on 16 vCPUs (Intel Xeon).", "Together these used 6.9 vCPU-hours."]}}